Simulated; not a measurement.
{"formula": "Cu2CoSiS4", "space_group": "I-42m", "property": "altermagnetism and spin splitting", "method": {"name": "r²SCAN", "program": "dft", "known_error": "Its classing of a given order agreed with a second analysis for all 137 antiferromagnets in our tests, so it is as sure as the calculated order and structure."}, "notes": ["In the calculated order, spins are opposed in half of the Co–Co pairs at 5.20 Å and in half at 6.37 Å. The real crystal's pattern can be another.", "The remaining notes are on the crystal's structure and ground state.", "r²SCAN can choose the wrong magnetic order, or give one to a crystal that really has none."], "caution": "The crystal's structure or ground state is in some doubt; see the notes after the results.", "structure": {"cell": {"a": 5.195, "c": 10.418}, "sites": [["Cu", "4d", 0, 0.5, 0.25], ["Co", "2a", 0, 0, 0], ["Si", "2b", 0, 0, 0.5], ["S", "8i", 0.2376, 0.2376, 0.3785]], "relaxed_in": "r²SCAN", "starting_structure": "a measured one from the Crystallography Open Database"}, "values": {"is_altermagnet": false, "largest_spin_moment_within_a_sphere_μB": 2.28}, "ground_state": {"method": "r²SCAN", "program": "dft", "energy_above_hull_meV_per_atom": 0, "magnetic_order": "antiferromagnetic"}, "notes_on_the_results": {"notes": ["It isn't an altermagnet, since a translation takes one spin's atoms to the other's, which makes the two spins' bands the same at every k-point. None of the orders that were searched is one.", "The remaining notes are on the crystal's structure and ground state.", "Without a U, the gap in r²SCAN of a compound with moments on an open d shell can be several times too narrow."]}}